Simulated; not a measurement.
{"formula": "Rb2MnSe2", "space_group": "Ibam", "property": "band gap and magnetic moments under pressure", "method": {"name": "r²SCAN+rVV10, from cells of slightly less and more volume with the shape and atoms relaxed, at 0 K", "program": "dft", "known_error": "In our tests of r²SCAN on nine mostly stiff crystals without moments, the gap's dE/d ln V was on average 1.0 eV from the measured one and its dE/dP 7 meV per GPa, though a soft crystal's error per GPa can be many times that, and those tests say nothing of a magnet's slopes."}, "notes": ["The remaining notes are on the crystal's structure and ground state.", "Without a U, the gap in r²SCAN+rVV10 of a compound with moments on an open d shell can be several times too narrow.", "r²SCAN+rVV10 can choose the wrong magnetic order, or give one to a crystal that really has none."], "structure": {"cell": {"a": 7.274, "b": 13.673, "c": 6.466}, "sites": [["Rb", "8j", 0.1624, 0.3532, 0], ["Mn", "4a", 0, 0, 0.25], ["Se", "8j", 0.1888, 0.1023, 0]], "relaxed_in": "r²SCAN+rVV10", "starting_structure": "a measured one from the Crystallography Open Database"}, "values": {"gap_slope_with_pressure_meV_per_GPa": 136, "gap_slope_with_log_volume_eV": -3.32, "least_direct_gap_slope_with_log_volume_eV": -3.17, "log_moment_slope_with_log_volume": 0.12, "hydrostatic_bulk_modulus_GPa": 24.4}, "ground_state": {"method": "r²SCAN+rVV10", "program": "dft", "energy_above_hull_meV_per_atom": 0, "band_gap_eV": 2.46, "magnetic_order": "antiferromagnetic"}, "notes_on_the_results": {"notes": ["With 2% less and more volume (steps of 0.02 in ln V), and the shape and atoms relaxed, in the same magnetic order, the pressure changes by +0.51 and −0.46 GPa, which is a bulk modulus of 24.4 GPa. Each 1% of volume changes a by 0.39%, b by 0.33% and c by 0.29%.", "The r²SCAN+rVV10 gap changes by +66 meV when squeezed and by −66 meV when stretched, so dE/d ln V is −3.32 eV and dE/dP is 136.0 meV per GPa.", "The least direct gap changes by +63 meV when squeezed and by −63 meV when stretched, so its dE/d ln V is −3.17 eV and its dE/dP is 130.0 meV per GPa.", "The integral of the spin density's size, which is 0.94 μB per atom, changes by −0.25% when squeezed and by +0.23% when stretched, so d ln m/d ln V is 0.12."]}, "run_times": {"this_property": ["r²SCAN+rVV10 relaxation in a fixed cell, 6 runs (10 atoms, 135 k-points, spin-polarised): from 20 s (1 step) to 44 s (3 steps) on 16 vCPUs (AMD EPYC), summing to 3.2 min.", "r²SCAN+rVV10 single point with band energies, 3 runs (10 atoms, 135 k-points, bands at 39 k-points, spin-polarised): 25 to 33 s each on 16 vCPUs (AMD EPYC), summing to 84 s.", "Together these used 74 vCPU-minutes."]}}